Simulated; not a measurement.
{"formula": "Au5In2Sb2", "space_group": "P-1", "property": "Bader charges", "method": {"name": "r²SCAN, with Bader's analysis of the density", "program": "our DFT code", "known_error": "In our tests on over 100 crystals, our DFT code's and VASP's mean charges of an element differed by 0.01 e in the median, and by about 0.3 e at most, in perchlorates, where our DFT code's match a calculation with all the electrons."}, "notes": ["Sites are numbered by element in the order of the structure's list, and are given only where an element's atoms differ by 0.05 e or more.", "A Bader charge is not an oxidation state: in a salt it's usually smaller, and in an alloy it also counts how the atoms share the space.", "Our own script averages the atoms' charges, and gives any maximum of the density on a bond between two like atoms of a non-metal or metalloid to those atoms.", "Electrons between the atoms, as in an electride, count as an atom's unless the density has a maximum there.", "The values leave out spin–orbit coupling.", "The remaining notes are on the crystal's structure and ground state.", "The crystal's structure is within 0.1 Å of space group C2/m."], "caution": "The crystal's structure or ground state is in some doubt; see the notes after the results.", "values": {"mean_charges_e": {"Au": -0.53, "In": 0.81, "Sb": 0.52}, "charges_of_unlike_sites_e": {"Au1": -0.72, "Au2": -0.58, "Au3": -0.39}, "mean_basin_volumes_Å3": {"Au": 24.3, "In": 19.2, "Sb": 22.8}}, "structure": {"cell": {"a": 4.11, "b": 6.877, "c": 8.644, "alpha": 116.71, "beta": 90.51, "gamma": 107.23}, "sites": [["Au", "1a", 0, 0, 0], ["Au", "2i", 0.341, 0.6814, 0.2248], ["Au", "2i", 0.3275, 0.6557, 0.5483], ["In", "2i", 0.3241, 0.6491, 0.8823], ["Sb", "2i", 0.0137, 0.0271, 0.3265]], "relaxed_in": "r²SCAN", "starting_structure": "a calculated one from the Alexandria database"}, "ground_state": {"method": "r²SCAN", "program": "our DFT code", "energy_above_hull_meV_per_atom": 45, "magnetic_order": "none"}, "notes_on_the_results": {"notes": ["The remaining notes are on the crystal's structure and ground state.", "The crystal's relaxation moved far from the starting structure."]}, "run_times": {"this_property": ["Our DFT code, r²SCAN single point with Bader charges (9 atoms, 420 k-points): 26 s on 16 vCPUs (Intel Xeon)."]}}